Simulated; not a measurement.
{"formula": "CaAu4Ge", "space_group": "Pmma", "property": "orbital make-up of the electronic states", "method": {"name": "r²SCAN, with Löwdin's projections of the states", "program": "our DFT code", "known_error": "In our tests on 61 crystals, our DFT code and VASP agreed within 0.05 eV on a centre and 1 point on a share nine times in ten, but another choice of orbitals often changes a share by 10 to 60% of itself, and typically moves a centre by 0.1 eV, or by 0.3 for an early metal's d and 0.7 for a metal's p."}, "notes": ["Our DFT code projects the states on free atoms' orbitals, made orthogonal by Löwdin's method, and our own script averages over energy, so counts and shares are approximate.", "A shell's centre is the mean energy of the middle 80% of its filled states, over all its element's atoms, and its marks are the means around their 10% and 90% points. Its count includes its share of the bonds, so a formally empty shell has one too.", "Energies are from the Fermi level, and states are counted down to −12 eV, or −17 for Ge 4s and Ge 4p. A shell may have gaps between its marks, so its centre is a mean and needn't be a level. Weight in a distant band can pull a mark far out, and the centre too.", "Densities of states are of both spins, and are converged to about 5%, except beside narrow peaks and in dips. Those at the Fermi level are averaged over about 0.1 eV, so beside a steep edge they take in its tail.", "The rest of the states lies in shells that aren't named, such as most elements' outer s, or in no orbital, as between the atoms. Most metals' empty p shells aren't projected on, so their neighbours' counts and shares take in part of that weight.", "The empty d shell of Ca is projected on for the shares, and not for the counts.", "The d shell of Ca is wide enough to take in part of the neighbours' states, so its weight at the Fermi level can be too high.", "These states are calculated without spin–orbit coupling, which would split Au 5d."], "values": {"filled_shells": {"Au 5d": {"electrons_per_atom": 9.7, "centre_eV": -4.44, "lower_mark_eV": -5.9, "upper_mark_eV": -2.8}, "Ge 4s": {"electrons_per_atom": 1.7, "centre_eV": -8.68, "lower_mark_eV": -10.8, "upper_mark_eV": -2.0}, "Ge 4p": {"electrons_per_atom": 3.2, "centre_eV": -3.74, "lower_mark_eV": -6.8, "upper_mark_eV": -0.4}}, "states_at_the_fermi_level_per_eV_per_atom": 0.34, "mean_states_per_eV_per_atom_in_ranges_from_the_fermi_level": {"−1.5 to 0 eV": 0.36, "−0.3 to 0 eV": 0.37, "0 to 0.3 eV": 0.32, "0 to 1.5 eV": 0.28}, "shares_at_the_fermi_level_percent": {"Ge 4p": 35, "Au 5d": 19, "Ca 3d": 14, "Ge 4s": 1, "the rest": 31}, "states_at_the_fermi_level_per_eV_per_atom_of_its_element": {"Ca 3d": 0.29, "Au 5d": 0.097, "Ge 4s": 0.03, "Ge 4p": 0.71}}, "structure": {"cell": {"a": 7.547, "b": 4.003, "c": 7.95}, "sites": [["Ca", "2e", 0.25, 0, 0.4017], ["Au", "2a", 0, 0, 0], ["Au", "2f", 0.25, 0.5, 0.1158], ["Au", "4j", 0.0567, 0.5, 0.6671], ["Ge", "2e", 0.25, 0, 0.7908]], "relaxed_in": "r²SCAN", "starting_structure": "a calculated one from the Alexandria database"}, "ground_state": {"method": "r²SCAN", "program": "our DFT code", "energy_above_hull_meV_per_atom": 79, "magnetic_order": "none"}, "notes_on_the_results": {"notes": ["Within 1.5 eV of the Fermi level the density of states, per eV and atom and averaged over about 0.1 eV, is highest (0.43) at −0.40 eV. Within 1.5 eV of the Fermi level it is lowest (0.20) at +1.25 eV."]}, "run_times": {"this_property": ["Our DFT code, r²SCAN single point with density of states, 2 runs (12 atoms, 225 k-points, 1,296-point k-mesh for the density of states): 59 to 67 s each on 16 vCPUs (Intel Xeon).", "Of these, the runs added for the analysis of the shells (methods run: r²SCAN) used 16 vCPU-minutes.", "Of these, the runs added for the analysis of the Fermi level (methods run: r²SCAN) used 18 vCPU-minutes.", "A calculation may also rest on runs that weren't added for it."]}}